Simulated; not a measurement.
{"formula": "Ta2N", "space_group": "P-31m", "property": "dilute substitutional solute", "of": {"solute": "F", "on_the_site_of": "N"}, "method": {"name": "r²SCAN supercell, relaxed in a fixed cell and corrected for its strain", "program": "dft", "known_error": "In pure non-magnetic metals, plain r²SCAN missed 22 measured heats of solution by 0.13 eV on average and up to 0.5, 32 changes of volume by 0.6 Å³ and up to 3.8, with transition metals' the worst, and 18 bindings with a vacancy by 0.07 eV and up to 0.2, and all three heats at saturation were 0.3 to 0.7 eV too high; no compound was checked."}, "notes": ["One atom of F took the place of one of N in a supercell of 72 atoms that repeats every 9.9 Å, and the atoms were relaxed in the fixed cell. Each of two unlike sites was calculated.", "No site between the atoms was calculated. Each relaxation kept its starting symmetry, so a lower form with less would have been missed. Zero-point motion and the entropy of vibrations are left out.", "An element's sites are numbered in the order in which the structure lists them.", "The values leave out spin–orbit coupling."], "structure": {"cell": {"a": 5.292, "c": 4.928}, "sites": [["Ta", "6k", 0.3333, 0, 0.2466], ["N", "1a", 0, 0, 0], ["N", "2d", "1/3", "2/3", 0.5]], "relaxed_in": "r²SCAN", "starting_structure": "a calculated one from the Materials Project"}, "values": {"replaces": "N", "site": ["N", "2d", "1/3", "2/3", 0.5], "heat_of_solution_from_its_element_eV": -0.44, "chemical_potential_of_the_replaced_atom_for_that_heat_from_its_element_eV": -3.08, "heat_of_solution_at_saturation_eV": 3.72, "change_of_volume_Å3_per_solute_atom": 5.0}, "ground_state": {"method": "r²SCAN", "program": "dft", "energy_above_hull_meV_per_atom": 0, "magnetic_order": "none"}, "notes_on_the_results": {"notes": ["Its heat of solution on N2 is −0.44 eV, counted from F₂ molecules, so dissolving it gives off heat. That is for the growth of the host that favours the solute most, with a chemical potential, counted from the element at 0 K, of −3.08 eV for N, in equilibrium with solid Ta₈N from our own calculations. It would be −0.09 eV on N1. At saturation the heat on N2 is 3.72 eV, with chemical potentials, counted from the elements at 0 K, of −4.16 eV for F and −3.08 eV for N, in equilibrium with solid Ta₈N from our own calculations and solid TaF₅ from the Materials Project. The higher that is, the less dissolves there. The other elements' sites weren't calculated, and may be cheaper.", "Relaxing moves the nearest atoms: 6 Ta by 0.12 Å outwards on average. By the cell's stress and the host's bulk modulus, each atom of F would swell the crystal by 5.0 Å³, or 37% of a mean atom's volume. For the fixed cell's strain, 0.02 eV has been taken off its energy there. No moment was put on the solute."]}, "run_times": {"this_property": ["Choice of a supercell: 2 s on 16 vCPUs (Intel Xeon).", "r²SCAN single point, 3 runs (9 atoms, 1,200 k-points): 18 to 19 s each on 4 vCPUs (AMD EPYC), summing to 55 s.", "r²SCAN single point, 4 runs (72 atoms): from 40 s (3×3×3 k-mesh, spin-polarised) to 1.9 min (150 k-points) on 16 vCPUs, summing to 5.0 min.", "r²SCAN relaxation in a fixed cell, 4 runs (72 atoms, 3×3×3 k-mesh): from 25 s (5 steps) to 64 s (6 steps) on 16 vCPUs (AMD EPYC), summing to 2.6 min.", "Together these used 2.1 vCPU-hours.", "Its runs, timed or not, include those on the perfect crystal, but not any shared ones behind its elements' energies and its competing phases."]}}